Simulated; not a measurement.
{"formula": "La5Zn2Sb", "space_group": "I4/mcm", "property": "orbital make-up of the electronic states", "method": {"name": "r²SCAN, with Löwdin's projections of the states", "program": "our DFT code", "known_error": "In our tests on 61 crystals, our DFT code and VASP agreed within 0.05 eV on a centre and 1 point on a share nine times in ten, but another choice of orbitals often changes a share by 10 to 60% of itself, and typically moves a centre by 0.1 eV, or by 0.3 for an early metal's d and 0.7 for a metal's p."}, "notes": ["Our DFT code projects the states on free atoms' orbitals, made orthogonal by Löwdin's method, and our own script averages over energy, so counts and shares are approximate.", "The values leave out spin–orbit coupling."], "caution": "The crystal's structure or ground state is in some doubt; see the notes after the results.", "values": {"filled_shells": null, "shares_at_the_fermi_level_percent": null}, "structure": {"cell": {"a": 8.67, "c": 13.109}, "sites": [["La", "4c", 0, 0, 0], ["La", "16l", 0.1562, 0.6562, 0.1445], ["Zn", "8h", 0.3607, 0.8607, 0], ["Sb", "4a", 0, 0, 0.25]], "relaxed_in": "r²SCAN", "starting_structure": "a calculated one from the Alexandria database"}, "ground_state": {"method": "r²SCAN", "program": "our DFT code", "energy_above_hull_meV_per_atom": 26, "magnetic_order": "ferromagnetic"}, "notes_on_the_results": {"notes": ["A run for this analysis departs from the ground state's: a moment differs by 0.63 μB. So one of the two isn't converged, or they are in different states. For that reason its figures, which follow, don't count as the crystal's values. Filled states per atom, of the shells that this analysis covers, with their centre, and in brackets their mean energies around the 10% and the 90% mark: La 5d, 2.4 electrons at −1.34 eV (−4.09 to −0.22); La 4f, 0.1 electrons at −0.98 eV (−3.61 to −0.13); Zn 3d, 9.9 electrons at −7.08 eV (−7.15 to −7.02); Sb 5s, 1.5 electrons at −9.33 eV (−9.51 to −8.63); Sb 5p, 3.7 electrons at −2.66 eV (−3.17 to −1.42). Energies are from the Fermi level, and states are counted down to −12 eV, or −17 for La 5d, Zn 3d, Sb 5s and Sb 5p. A shell may have gaps between its marks, and a little weight in a distant band can pull either one far out. The d shell of La is wide enough to take in part of its neighbours' states, so its count can be too high. The f shell of La is empty in the free atom, so what is counted in it is mixed in from other states, and depends much on the projection.", "A run for this analysis departs from the ground state's: a moment differs by 0.63 μB. So one of the two isn't converged, or they are in different states. For that reason its figures, which follow, don't count as the crystal's values. States at the Fermi level, per eV and per atom of each element: La 5d 0.913, La 4f 0.103, Zn 3d 0.012, Sb 5s 0.020 and Sb 5p 0.132. So the states there are 72% La 5d, 8% La 4f, 2% Sb 5p and 17% in other orbitals. The d shell of La is wide enough to take in part of its neighbours' states, so its share can be too high. The f shell of La is empty in the free atom, so its share depends much on the projection. All the states, of both spins, per eV and atom: 0.794 at the Fermi level. Below it they average 0.996 over 0.3 eV and 0.945 over 1.5 eV, and above it 1.046 and 1.298. Within 1.5 eV of the Fermi level, and averaged over about 0.1 eV, that density is highest (2.48) at the upper end of that range. It is lowest (0.65) at −1.05 eV.", "The remaining notes are on the crystal's structure and ground state.", "DFT often gives a metal weak moments that the real one lacks, so this one's may not be real."]}, "run_times": {"this_property": ["Our DFT code, r²SCAN single point with density of states, 4 runs (16 atoms, 10×10×10 k-mesh for the density of states, spin-polarised): from 2.3 min (6×6×6 k-mesh) to 3.4 min (8×8×8 k-mesh) on 16 vCPUs (AMD EPYC), summing to 12 min."]}}